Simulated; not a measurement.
{"material": "amorphous SnO₂ on Si", "family": "amorphous insulators on silicon, germanium and other cubic channels", "design": {"channel": "Si", "host": "Sn", "guest": null, "share": 0.5, "nitrogen": 0}, "what": "one periodic stack of amorphous SnO₂ and Si(001), with two interfaces", "formula": "Sn40O96Si88", "method": "A stack is periodic, with two abrupt interfaces on Si(001), and has no native oxide, interlayer, hydrogen or fixed charge. The insulator has just enough extra anions to take the electrons of the faces' cut bonds. The insulator was melted and quenched between the faces by the learned potential PET-MAD, with every mass set to 25 u, under restraints that keep the channel whole, its back bonds free of anions, the anions apart and the film unpolarised. Then r²SCAN relaxed it for up to about eight steps at one k-point, with the channel's inner planes held, and lined up the two sides by the potentials at their atoms. The insulator's edges are medians over 6 cells of the glass alone, which PET-MAD quenched and r²SCAN relaxed. They are from PBE0 with 1/ε∞ of exact exchange, in one snapshot of PET-MAD's zero-point and 300 K vibrations. The channel's edges are HSE06's at r²SCAN's lattice, with the valence edge raised as spin–orbit coupling raises r²SCAN's. The code is our DFT code, but for the channel's lattice and spin–orbit shift and the glass's ε∞, which are VASP's.", "check_against_measurements": {"summary": "This method failed its check, against internal photoemission from one group on 12 channels and photoemission from seven groups on silicon. Between channels, a change in the insulator's conduction edge over the channel's valence edge was 0.68 eV off (root mean square), where 0.5 was allowed and predicting no change gives 0.70. A change of insulator was 0.69 eV off for electrons, against 0.64, and 0.87 for holes, against 0.92. Without silica, both were about twice as far off as predicting no change. Against internal photoemission, the conduction edges of insulators other than silica lay 0.5 eV too low on silicon, on average, and 0.5 eV too high on germanium. Barriers for holes were 0.7 eV too high on average, and Al₂O₃'s and HfO₂'s on silicon 0.9 to 2.3 eV too high. Nine of the alloy channels weren't compared, SiGe among them. The channel's gap, which the barrier for electrons subtracts, is unchecked, as are the density, the permittivity and the bonds.", "properties": {}}, "caveats": ["The potential feels no long-range field, and it sets where the ions near the interface end up, and so the interface's dipole. Melting eight pairs again in r²SCAN moved their mean barriers by up to 0.7 eV, and the standard errors leave that out.", "A stack has a gap if r²SCAN gives it over 0.3 eV at its one k-point. The others are averaged in, and the mean is unsound if they are the majority.", "By our own rule, a cell is partly crystallised if its cations' strongest Bragg peak is over half a perfect crystal's. Glassy ones have 0.15 to 0.4 of it, and some lie between.", "The hybrid's gaps of these glasses can miss those of real films by about 2 eV either way. Silica's is 9.9 eV against a measured 8.9 (Afanas'ev and Stesmans, 2000)."], "this_stack": {"electron_barrier_ev": null, "hole_barrier_ev": null, "r2scan_gap_at_one_k_point_ev": 0.098}, "mean_of_all_stacks": {"electron_barrier_ev": null, "hole_barrier_ev": null, "percent_with_a_gap": 20.0}, "partly_crystallised": false, "strongest_bragg_peak_of_the_cations": 0.176, "mean_atom_of_the_channel_faces": {"bonds_to_insulator_anions": 2.188, "bonds_to_insulator_cations": 0.0, "bonds_along_the_face": 0.0, "share_with_under_four_bonds": 0.0}, "largest_force_left_ev_angstrom": 0.062, "quench_ps": 14.4, "structure_from_learned_potential": {"lattice_angstrom": [[10.88, 0.0, 0.0], [0.0, 10.88, 0.0], [0.0, 0.0, 32.584]], "sites_fractional": [["Si", 0.0212, 0.027, 0.4208], ["Si", 0.2191, 0.2362, 0.4112], ["Si", 0.9843, 0.4752, 0.4226], ["Si", 0.2789, 0.7799, 0.4165], ["Si", 0.4418, 0.0165, 0.4308], ["Si", 0.7814, 0.2619, 0.4195], ["Si", 0.5289, 0.5132, 0.4224], ["Si", 0.7354, 0.7182, 0.4179], ["Si", 0.1164, 0.3818, 0.3735], ["Si", 0.3653, 0.1252, 0.3743], ["Si", 0.1246, 0.8785, 0.3779], ["Si", 0.3884, 0.6296, 0.3781], ["Si", 0.6296, 0.369, 0.379], ["Si", 0.8828, 0.126, 0.3751], ["Si", 0.6344, 0.8731, 0.3801], ["Si", 0.879, 0.6153, 0.3773], ["Si", 0.0001, 0.2518, 0.3323], ["Si", 0.2458, 0.9978, 0.3332], ["Si", 0.9996, 0.7492, 0.3362], ["Si", 0.2544, 0.5056, 0.3359], ["Si", 0.5006, 0.2496, 0.3356], ["Si", 0.7526, 0.0002, 0.3354], ["Si", 0.505, 0.7546, 0.3346], ["Si", 0.7498, 0.4963, 0.3349], ["Si", 0.125, 0.125, 0.2922], ["Si", 0.375, 0.375, 0.2922], ["Si", 0.125, 0.625, 0.2922], ["Si", 0.375, 0.875, 0.2922], ["Si", 0.625, 0.125, 0.2922], ["Si", 0.875, 0.375, 0.2922], ["Si", 0.625, 0.625, 0.2922], ["Si", 0.875, 0.875, 0.2922], ["Si", 0.0, 0.0, 0.2504], ["Si", 0.25, 0.25, 0.2504], ["Si", 0.0, 0.5, 0.2504], ["Si", 0.25, 0.75, 0.2504], ["Si", 0.5, 0.0, 0.2504], ["Si", 0.75, 0.25, 0.2504], ["Si", 0.5, 0.5, 0.2504], ["Si", 0.75, 0.75, 0.2504], ["Si", 0.125, 0.375, 0.2087], ["Si", 0.375, 0.125, 0.2087], ["Si", 0.125, 0.875, 0.2087], ["Si", 0.375, 0.625, 0.2087], ["Si", 0.625, 0.375, 0.2087], ["Si", 0.875, 0.125, 0.2087], ["Si", 0.625, 0.875, 0.2087], ["Si", 0.875, 0.625, 0.2087], ["Si", 0.0, 0.25, 0.1669], ["Si", 0.25, 0.0, 0.1669], ["Si", 0.0, 0.75, 0.1669], ["Si", 0.25, 0.5, 0.1669], ["Si", 0.5, 0.25, 0.1669], ["Si", 0.75, 0.0, 0.1669], ["Si", 0.5, 0.75, 0.1669], ["Si", 0.75, 0.5, 0.1669], ["Si", 0.125, 0.125, 0.1252], ["Si", 0.375, 0.375, 0.1252], ["Si", 0.125, 0.625, 0.1252], ["Si", 0.375, 0.875, 0.1252], ["Si", 0.625, 0.125, 0.1252], ["Si", 0.875, 0.375, 0.1252], ["Si", 0.625, 0.625, 0.1252], ["Si", 0.875, 0.875, 0.1252], ["Si", 0.0018, 0.9975, 0.0858], ["Si", 0.2502, 0.2528, 0.0843], ["Si", 0.9997, 0.5014, 0.0826], ["Si", 0.2512, 0.7492, 0.0823], ["Si", 0.5032, 0.9963, 0.0809], ["Si", 0.7498, 0.248, 0.0829], ["Si", 0.5011, 0.4965, 0.082], ["Si", 0.7453, 0.7548, 0.084], ["Si", 0.1301, 0.3777, 0.0416], ["Si", 0.3593, 0.113, 0.0454], ["Si", 0.122, 0.8749, 0.0431], ["Si", 0.3592, 0.6066, 0.042], ["Si", 0.6289, 0.3708, 0.0396], ["Si", 0.8784, 0.1197, 0.0451], ["Si", 0.6276, 0.8721, 0.0371], ["Si", 0.8723, 0.6328, 0.0438], ["Si", 0.0135, 0.231, 0.0041], ["Si", 0.2176, 0.0211, 0.0011], ["Si", 0.9815, 0.7678, 0.0008], ["Si", 0.2697, 0.4717, 0.9937], ["Si", 0.5173, 0.3111, 0.9805], ["Si", 0.7816, 0.9804, 0.0], ["Si", 0.5705, 0.7479, 0.9782], ["Si", 0.7275, 0.5317, 0.003], ["O", 0.4895, 0.2272, 0.8838], ["O", 0.699, 0.2578, 0.64], ["O", 0.4907, 0.3517, 0.5381], ["O", 0.9394, 0.3673, 0.5768], ["Sn", 0.1048, 0.3732, 0.8418], ["O", 0.1311, 0.5004, 0.543], ["Sn", 0.6007, 0.8927, 0.541], ["O", 0.7477, 0.4646, 0.8783], ["O", 0.7662, 0.2302, 0.901], ["O", 0.7892, 0.1591, 0.8025], ["Sn", 0.8451, 0.1283, 0.8567], ["O", 0.1259, 0.4762, 0.7042], ["O", 0.7136, 0.7518, 0.7013], ["O", 0.2841, 0.3191, 0.4462], ["Sn", 0.5649, 0.4063, 0.8811], ["Sn", 0.852, 0.3796, 0.9227], ["Sn", 0.3513, 0.3221, 0.5861], ["O", 0.2552, 0.0267, 0.8844], ["Sn", 0.1692, 0.6209, 0.4989], ["O", 0.9604, 0.3481, 0.6622], ["O", 0.8879, 0.8791, 0.9873], ["O", 0.5017, 0.1663, 0.9685], ["Sn", 0.7263, 0.7684, 0.7621], ["O", 0.2403, 0.7172, 0.9021], ["O", 0.9344, 0.2954, 0.9688], ["Sn", 0.9199, 0.8173, 0.4988], ["O", 0.918, 0.5851, 0.6174], ["Sn", 0.0949, 0.6013, 0.9143], ["O", 0.4322, 0.2041, 0.7607], ["O", 0.7436, 0.1743, 0.5508], ["O", 0.6694, 0.1088, 0.7235], ["O", 0.3522, 0.4378, 0.7442], ["Sn", 0.2099, 0.556, 0.7504], ["O", 0.8842, 0.6695, 0.5319], ["O", 0.9661, 0.6849, 0.7134], ["O", 0.9117, 0.6715, 0.8934], ["O", 0.6313, 0.619, 0.4344], ["O", 0.0985, 0.4073, 0.7816], ["O", 0.352, 0.6011, 0.7961], ["O", 0.6442, 0.6111, 0.7787], ["O", 0.8781, 0.3712, 0.4328], ["Sn", 0.0912, 0.3246, 0.5384], ["Sn", 0.8344, 0.1062, 0.7476], ["O", 0.2721, 0.3063, 0.8587], ["O", 0.5757, 0.9616, 0.4172], ["Sn", 0.6091, 0.1081, 0.9201], ["O", 0.0427, 0.5163, 0.4654], ["O", 0.0096, 0.1405, 0.7319], ["O", 0.4894, 0.0554, 0.815], ["O", 0.2277, 0.1314, 0.8041], ["Sn", 0.3915, 0.294, 0.7073], ["O", 0.7932, 0.5224, 0.9569], ["Sn", 0.8466, 0.1114, 0.5049], ["O", 0.8887, 0.7405, 0.794], ["O", 0.5092, 0.3782, 0.8212], ["O", 0.8501, 0.9183, 0.7443], ["O", 0.4331, 0.7644, 0.9621], ["Sn", 0.41, 0.2816, 0.4875], ["Sn", 0.3479, 0.8611, 0.9161], ["O", 0.5012, 0.893, 0.6965], ["O", 0.5396, 0.5843, 0.8894], ["O", 0.3388, 0.9618, 0.7469], ["O", 0.7172, 0.7842, 0.8558], ["O", 0.6768, 0.7654, 0.9439], ["Sn", 0.8489, 0.6513, 0.6702], ["Sn", 0.598, 0.7967, 0.6545], ["Sn", 0.5646, 0.9114, 0.8453], ["Sn", 0.2843, 0.1971, 0.9159], ["O", 0.0061, 0.1936, 0.5106], ["O", 0.3556, 0.8939, 0.4395], ["O", 0.9513, 0.9886, 0.4644], ["Sn", 0.9151, 0.8023, 0.8511], ["O", 0.4546, 0.1319, 0.687], ["O", 0.3989, 0.8166, 0.8537], ["O", 0.5973, 0.6093, 0.9973], ["O", 0.0241, 0.1992, 0.854], ["O", 0.3806, 0.3719, 0.9858], ["Sn", 0.0512, 0.4526, 0.622], ["O", 0.565, 0.3817, 0.7229], ["O", 0.9459, 0.9782, 0.8683], ["O", 0.6926, 0.0299, 0.8706], ["O", 0.3528, 0.6315, 0.5111], ["O", 0.7964, 0.784, 0.4565], ["O", 0.3695, 0.3824, 0.6537], ["Sn", 0.5059, 0.4987, 0.7726], ["Sn", 0.3971, 0.2134, 0.821], ["Sn", 0.7223, 0.3482, 0.6918], ["O", 0.1489, 0.7105, 0.7775], ["O", 0.7504, 0.7438, 0.6236], ["O", 0.2144, 0.6761, 0.4429], ["Sn", 0.3104, 0.8467, 0.6971], ["O", 0.5741, 0.9307, 0.6115], ["Sn", 0.7132, 0.6452, 0.8992], ["O", 0.4969, 0.447, 0.4668], ["O", 0.7443, 0.1866, 0.4608], ["O", 0.2038, 0.4982, 0.9511], ["O", 0.6102, 0.6901, 0.5481], ["Sn", 0.7757, 0.6261, 0.5752], ["O", 0.1686, 0.5887, 0.6292], ["O", 0.8459, 0.3007, 0.7335], ["O", 0.4696, 0.6847, 0.6395], ["O", 0.1151, 0.1276, 0.9884], ["O", 0.0615, 0.9723, 0.7863], ["O", 0.4283, 0.1613, 0.5926], ["O", 0.3014, 0.9298, 0.6436], ["O", 0.214, 0.2261, 0.7143], ["O", 0.6038, 0.888, 0.7826], ["Sn", 0.4904, 0.5444, 0.5364], ["O", 0.3934, 0.5033, 0.5883], ["Sn", 0.3378, 0.5664, 0.6459], ["O", 0.0502, 0.6956, 0.965], ["Sn", 0.5147, 0.0354, 0.7465], ["O", 0.454, 0.1096, 0.4702], ["O", 0.733, 0.517, 0.6746], ["O", 0.0129, 0.4263, 0.8972], ["Sn", 0.1219, 0.021, 0.8426], ["O", 0.1494, 0.5564, 0.8546], ["O", 0.5011, 0.9615, 0.9054], ["O", 0.8041, 0.9391, 0.5276], ["O", 0.1266, 0.1314, 0.4311], ["O", 0.3055, 0.6632, 0.7038], ["Sn", 0.2519, 0.7066, 0.8357], ["Sn", 0.4413, 0.0402, 0.6351], ["O", 0.2756, 0.9639, 0.9609], ["Sn", 0.7668, 0.3119, 0.5871], ["O", 0.0948, 0.7877, 0.5059], ["Sn", 0.038, 0.3221, 0.7177], ["O", 0.6838, 0.4694, 0.5717], ["O", 0.1666, 0.3183, 0.5987], ["O", 0.7325, 0.0493, 0.9602], ["O", 0.5955, 0.371, 0.9429], ["Sn", 0.1805, 0.0684, 0.7461], ["O", 0.1352, 0.9076, 0.7119], ["Sn", 0.0151, 0.8209, 0.7506], ["O", 0.1058, 0.8255, 0.8485], ["O", 0.2706, 0.2689, 0.5296]]}, "structure_after_r2scan": {"lattice_angstrom": [[10.88, 0.0, 0.0], [0.0, 10.88, 0.0], [0.0, 0.0, 32.584]], "sites_fractional": [["Si", 0.0248, 0.0333, 0.4196], ["Si", 0.2275, 0.2336, 0.4063], ["Si", 0.9906, 0.4639, 0.4234], ["Si", 0.2694, 0.7795, 0.4162], ["Si", 0.4376, 0.0132, 0.4293], ["Si", 0.7778, 0.263, 0.4169], ["Si", 0.5325, 0.5214, 0.4229], ["Si", 0.7393, 0.7222, 0.4145], ["Si", 0.1186, 0.3805, 0.3724], ["Si", 0.3689, 0.1192, 0.3713], ["Si", 0.1216, 0.8803, 0.3771], ["Si", 0.3858, 0.6306, 0.3799], ["Si", 0.6268, 0.373, 0.3791], ["Si", 0.882, 0.1265, 0.3745], ["Si", 0.6324, 0.8732, 0.3782], ["Si", 0.8856, 0.6121, 0.3788], ["Si", 0.9996, 0.2512, 0.3317], ["Si", 0.2444, 0.9951, 0.3319], ["Si", 0.9993, 0.7483, 0.3359], ["Si", 0.2557, 0.5071, 0.3358], ["Si", 0.5018, 0.2506, 0.335], ["Si", 0.7516, 0.0002, 0.3348], ["Si", 0.5028, 0.7538, 0.3348], ["Si", 0.7522, 0.4967, 0.3352], ["Si", 0.125, 0.125, 0.2922], ["Si", 0.375, 0.375, 0.2922], ["Si", 0.125, 0.625, 0.2922], ["Si", 0.375, 0.875, 0.2922], ["Si", 0.625, 0.125, 0.2922], ["Si", 0.875, 0.375, 0.2922], ["Si", 0.625, 0.625, 0.2922], ["Si", 0.875, 0.875, 0.2922], ["Si", 0.0, 0.0, 0.2504], ["Si", 0.25, 0.25, 0.2504], ["Si", 0.0, 0.5, 0.2504], ["Si", 0.25, 0.75, 0.2504], ["Si", 0.5, 0.0, 0.2504], ["Si", 0.75, 0.25, 0.2504], ["Si", 0.5, 0.5, 0.2504], ["Si", 0.75, 0.75, 0.2504], ["Si", 0.125, 0.375, 0.2087], ["Si", 0.375, 0.125, 0.2087], ["Si", 0.125, 0.875, 0.2087], ["Si", 0.375, 0.625, 0.2087], ["Si", 0.625, 0.375, 0.2087], ["Si", 0.875, 0.125, 0.2087], ["Si", 0.625, 0.875, 0.2087], ["Si", 0.875, 0.625, 0.2087], ["Si", 0.0, 0.25, 0.1669], ["Si", 0.25, 0.0, 0.1669], ["Si", 0.0, 0.75, 0.1669], ["Si", 0.25, 0.5, 0.1669], ["Si", 0.5, 0.25, 0.1669], ["Si", 0.75, 0.0, 0.1669], ["Si", 0.5, 0.75, 0.1669], ["Si", 0.75, 0.5, 0.1669], ["Si", 0.125, 0.125, 0.1252], ["Si", 0.375, 0.375, 0.1252], ["Si", 0.125, 0.625, 0.1252], ["Si", 0.375, 0.875, 0.1252], ["Si", 0.625, 0.125, 0.1252], ["Si", 0.875, 0.375, 0.1252], ["Si", 0.625, 0.625, 0.1252], ["Si", 0.875, 0.875, 0.1252], ["Si", 0.0009, 0.999, 0.085], ["Si", 0.2479, 0.2561, 0.0838], ["Si", 0.9978, 0.5033, 0.0822], ["Si", 0.2505, 0.7517, 0.0817], ["Si", 0.5031, 0.9975, 0.0805], ["Si", 0.7497, 0.2482, 0.0825], ["Si", 0.5028, 0.4956, 0.0819], ["Si", 0.7433, 0.7566, 0.0834], ["Si", 0.1259, 0.3793, 0.0406], ["Si", 0.3545, 0.1116, 0.0458], ["Si", 0.1212, 0.876, 0.0419], ["Si", 0.3574, 0.6044, 0.0426], ["Si", 0.6279, 0.3704, 0.0386], ["Si", 0.8759, 0.1203, 0.0436], ["Si", 0.6258, 0.875, 0.0358], ["Si", 0.8684, 0.6332, 0.0432], ["Si", 0.0104, 0.2321, 0.0034], ["Si", 0.2145, 0.0246, 0.9997], ["Si", 0.9764, 0.7698, 0.0012], ["Si", 0.2678, 0.4719, 0.9931], ["Si", 0.5152, 0.3134, 0.9793], ["Si", 0.7788, 0.9819, 0.9985], ["Si", 0.5668, 0.7517, 0.9774], ["Si", 0.7212, 0.5343, 0.0025], ["O", 0.4892, 0.2297, 0.8818], ["O", 0.6763, 0.2755, 0.6312], ["O", 0.481, 0.3449, 0.5374], ["O", 0.9148, 0.3966, 0.5635], ["Sn", 0.1031, 0.3802, 0.8437], ["O", 0.11, 0.5265, 0.5451], ["Sn", 0.588, 0.9044, 0.5406], ["O", 0.7428, 0.4662, 0.8772], ["O", 0.764, 0.2324, 0.8999], ["O", 0.7992, 0.1838, 0.7979], ["Sn", 0.8393, 0.1377, 0.853], ["O", 0.0947, 0.4813, 0.7051], ["O", 0.7054, 0.7588, 0.697], ["O", 0.3078, 0.3228, 0.436], ["Sn", 0.5593, 0.4099, 0.8791], ["Sn", 0.8475, 0.3824, 0.9225], ["Sn", 0.3259, 0.3267, 0.5797], ["O", 0.2506, 0.0315, 0.8813], ["Sn", 0.1705, 0.6392, 0.5017], ["O", 0.9587, 0.3565, 0.6473], ["O", 0.8849, 0.8801, 0.986], ["O", 0.5019, 0.1687, 0.9667], ["Sn", 0.7179, 0.7734, 0.7586], ["O", 0.228, 0.7323, 0.9014], ["O", 0.9294, 0.2946, 0.9679], ["Sn", 0.9139, 0.8272, 0.4965], ["O", 0.9106, 0.6092, 0.6098], ["Sn", 0.092, 0.6074, 0.9148], ["O", 0.4223, 0.2071, 0.7563], ["O", 0.7323, 0.1828, 0.5461], ["O", 0.6546, 0.1074, 0.7213], ["O", 0.3385, 0.4413, 0.7401], ["Sn", 0.1908, 0.5506, 0.751], ["O", 0.8543, 0.674, 0.5222], ["O", 0.9581, 0.7011, 0.7075], ["O", 0.9074, 0.6761, 0.8917], ["O", 0.6361, 0.6266, 0.4341], ["O", 0.0993, 0.4172, 0.7852], ["O", 0.3406, 0.6041, 0.7943], ["O", 0.6334, 0.6142, 0.7712], ["O", 0.8765, 0.3684, 0.4321], ["Sn", 0.072, 0.3562, 0.5235], ["Sn", 0.8217, 0.1145, 0.7434], ["O", 0.2706, 0.309, 0.8579], ["O", 0.5711, 0.9545, 0.4164], ["Sn", 0.6083, 0.1105, 0.918], ["O", 0.0577, 0.4802, 0.469], ["O", 0.9969, 0.144, 0.7246], ["O", 0.4794, 0.0589, 0.8118], ["O", 0.2201, 0.1395, 0.8009], ["Sn", 0.3805, 0.2971, 0.7031], ["O", 0.7863, 0.5247, 0.9563], ["Sn", 0.8391, 0.1178, 0.5016], ["O", 0.8805, 0.7462, 0.7911], ["O", 0.5018, 0.3825, 0.8181], ["O", 0.8402, 0.9269, 0.7423], ["O", 0.4291, 0.7685, 0.9608], ["Sn", 0.4097, 0.2861, 0.4838], ["Sn", 0.345, 0.8664, 0.915], ["O", 0.4853, 0.887, 0.696], ["O", 0.5359, 0.5883, 0.8864], ["O", 0.3242, 0.9687, 0.7442], ["O", 0.7101, 0.788, 0.8541], ["O", 0.6728, 0.7666, 0.9428], ["Sn", 0.8421, 0.666, 0.6647], ["Sn", 0.5823, 0.8008, 0.6521], ["Sn", 0.5576, 0.9151, 0.8429], ["Sn", 0.2853, 0.1969, 0.9147], ["O", 0.9945, 0.2065, 0.5052], ["O", 0.3488, 0.8923, 0.4388], ["O", 0.9565, 0.9963, 0.4635], ["Sn", 0.908, 0.8061, 0.849], ["O", 0.4425, 0.1346, 0.6812], ["O", 0.3936, 0.8192, 0.8521], ["O", 0.5907, 0.6117, 0.9964], ["O", 0.0201, 0.2058, 0.8529], ["O", 0.3762, 0.3693, 0.9859], ["Sn", 0.0408, 0.473, 0.6074], ["O", 0.5497, 0.3913, 0.716], ["O", 0.9368, 0.9847, 0.8637], ["O", 0.685, 0.04, 0.865], ["O", 0.3521, 0.635, 0.5084], ["O", 0.8103, 0.8013, 0.4483], ["O", 0.3485, 0.3826, 0.649], ["Sn", 0.4907, 0.5057, 0.7699], ["Sn", 0.3904, 0.2186, 0.8178], ["Sn", 0.7015, 0.3613, 0.6838], ["O", 0.1414, 0.7167, 0.7734], ["O", 0.737, 0.7597, 0.6191], ["O", 0.185, 0.689, 0.4437], ["Sn", 0.2938, 0.8463, 0.6968], ["O", 0.5519, 0.9358, 0.6089], ["Sn", 0.7094, 0.6487, 0.8977], ["O", 0.502, 0.4576, 0.4684], ["O", 0.734, 0.1864, 0.4573], ["O", 0.2081, 0.5056, 0.95], ["O", 0.5934, 0.7058, 0.5461], ["Sn", 0.7614, 0.6423, 0.5707], ["O", 0.159, 0.5947, 0.6283], ["O", 0.8335, 0.3002, 0.7197], ["O", 0.4788, 0.6645, 0.6366], ["O", 0.1118, 0.1297, 0.9866], ["O", 0.0517, 0.9839, 0.7833], ["O", 0.3757, 0.1548, 0.5863], ["O", 0.2903, 0.917, 0.6408], ["O", 0.2025, 0.2276, 0.7071], ["O", 0.5927, 0.8894, 0.78], ["Sn", 0.4888, 0.5437, 0.5352], ["O", 0.375, 0.5066, 0.5834], ["Sn", 0.3286, 0.5689, 0.6434], ["O", 0.0421, 0.6953, 0.9652], ["Sn", 0.5019, 0.0344, 0.7444], ["O", 0.4479, 0.109, 0.4681], ["O", 0.7333, 0.5244, 0.6637], ["O", 0.0084, 0.4334, 0.898], ["Sn", 0.1146, 0.0294, 0.8402], ["O", 0.1488, 0.5634, 0.8559], ["O", 0.4991, 0.9648, 0.9033], ["O", 0.7978, 0.9473, 0.5247], ["O", 0.1338, 0.135, 0.4293], ["O", 0.293, 0.6628, 0.7005], ["Sn", 0.2442, 0.7131, 0.8341], ["Sn", 0.4138, 0.0434, 0.6303], ["O", 0.2768, 0.9765, 0.9586], ["Sn", 0.7526, 0.3267, 0.5796], ["O", 0.084, 0.7965, 0.5122], ["Sn", 0.0236, 0.3175, 0.7022], ["O", 0.6652, 0.4853, 0.5637], ["O", 0.142, 0.3261, 0.5866], ["O", 0.7311, 0.0461, 0.9572], ["O", 0.5866, 0.3784, 0.9413], ["Sn", 0.1673, 0.0777, 0.7434], ["O", 0.1222, 0.9162, 0.7089], ["Sn", 0.0055, 0.8283, 0.7486], ["O", 0.099, 0.8332, 0.8436], ["O", 0.2555, 0.3072, 0.5185]]}, "definitions": "The barrier for holes is the channel's valence edge less the insulator's, and that for electrons is the insulator's conduction edge less the channel's. By our own rule, the glass's valence edge passes over one filled level for every 20 anions, which in oxides usually puts it 0.2 to 0.7 eV under the highest, and with nitrogen can put it further. Its conduction edge passes over up to as many empty levels that are spread over fewer than ten atoms.", "notes_on_the_results": {"why_null": "Most of this design's stacks have no gap, so charge can cross their interfaces and pin the line-up. The mean barriers are left null, as are those of each stack with no gap."}, "run_times": ["r²SCAN and HSE06 on the channel's crystal in our DFT code (8 atoms): 26 s on 16 vCPUs (Intel Xeon).", "melt, quench and vibrations of the glass with PET-MAD, 6 runs (111 atoms): 838 to 2,584 s each on 4 vCPUs (AMD EPYC, Intel Xeon).", "r²SCAN relaxation of the glass in our DFT code, 6 runs (111 atoms): 96 to 337 s each on 16 vCPUs (AMD EPYC).", "levels of the glass in our DFT code, once with HSE06 and twice with dielectric-dependent PBE0, 6 runs (111 atoms): 281 to 1,157 s each on 16 vCPUs (AMD EPYC, Intel Xeon).", "melt and quench of the insulator on the channel with PET-MAD, 10 runs (224 atoms): 994 to 1,898 s each on 16 vCPUs (AMD EPYC, Intel Xeon).", "r²SCAN relaxation of the stack in our DFT code, 10 runs (224 atoms): 106 to 267 s each on 16 vCPUs (AMD EPYC, Intel Xeon)."]}